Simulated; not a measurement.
{"formula": "Ag2W2O7", "space_group": "P-1", "property": "Seebeck coefficient against doping and temperature", "of": {"carriers": "holes"}, "method": {"name": "Boltzmann equation at a constant relaxation time, on r²SCAN's bands with spin–orbit coupling", "program": "The DFT code and BoltzTraP2 26.3.1", "known_error": "In our only tests with gaps over 1 eV in r²SCAN, on three oxides and TiCoSb, whose gaps reach 2.2 eV, it fell short of all 14 measured coefficients, typically by a third."}, "notes": ["BoltzTraP2 interpolated the bands from 607 k-points that symmetry leaves distinct, and misses further points near the edges by about 1 meV.", "Each mass is that of one parabolic band with as many holes and the same conductivity or Seebeck coefficient.", "The values without an axis are for grains of all orientations side by side. In so low a symmetry the axes are the conductivity's principal ones, which are found anew at each doping and temperature.", "While one sign of carrier conducts, the coefficient depends on how the relaxation time changes with energy, and not on its length. The second set of values has scattering in proportion to the density of states, which in doped crystals missed measurements by more, nearly always falling short, and sometimes had the wrong sign.", "The highest power factor is sought among the dopings of 10¹⁷ to 10²¹ per cm³ that give the coefficient the carriers' own sign, and leave the Fermi level within 0.5 eV of the gap.", "Doping only moves the Fermi level in the static crystal's bands, which is crude at 10²¹ per cm³. Phonon drag and polarons are left out, and whether the crystal can be so doped or so heated isn't calculated.", "The remaining notes are on the crystal's structure and ground state.", "r²SCAN puts Cu's and Ag's filled d levels too high, so such a compound's gap is typically 0.8 to 1.5 eV too narrow, and can close."], "caution": "Some of these results are doubtful; see the notes after them.", "values": {"net_doping_per_cm3": [1e+18, 1e+19, 1e+20, 1e+21], "seebeck_coefficient_microvolt_per_K": {"300 K": [672, 474, 278, 96], "600 K": [734, 536, 338, 140], "900 K": [768, 571, 372, 174]}, "seebeck_coefficient_with_scattering_by_density_of_states_microvolt_per_K": {"300 K": [620, 422, 229, 61], "600 K": [697, 498, 301, 108], "900 K": [738, 541, 343, 147]}, "seebeck_coefficient_by_axis_microvolt_per_K": {"best conducting": {"300 K": [673, 474, 278, 96], "600 K": [733, 535, 336, 138], "900 K": [764, 566, 368, 168]}, "second": {"300 K": [676, 478, 282, 96], "600 K": [737, 538, 340, 141], "900 K": [772, 575, 377, 179]}, "third": {"300 K": [658, 460, 264, 92], "600 K": [740, 542, 345, 158], "900 K": [794, 597, 400, 209]}}, "conductivity_over_relaxation_time_1e18_per_ohm_m_s": {"300 K": [0.01, 0.099, 0.97, 8.0], "600 K": [0.0068, 0.067, 0.66, 5.5], "900 K": [0.0048, 0.048, 0.47, 4.1]}, "conductivity_over_relaxation_time_by_axis_1e18_per_ohm_m_s": {"best conducting": {"300 K": [0.02, 0.2, 2.0, 16], "600 K": [0.014, 0.14, 1.3, 11], "900 K": [0.0095, 0.095, 0.94, 8.1]}, "second": {"300 K": [0.0075, 0.075, 0.73, 6.2], "600 K": [0.0052, 0.052, 0.51, 4.3], "900 K": [0.0037, 0.037, 0.37, 3.2]}, "third": {"300 K": [0.0022, 0.022, 0.22, 1.5], "600 K": [0.0014, 0.014, 0.14, 1.2], "900 K": [0.0011, 0.011, 0.11, 0.98]}}, "undoped_seebeck_coefficient_microvolt_per_K": {"900 K": -692}, "undoped_seebeck_coefficient_with_scattering_by_density_of_states_microvolt_per_K": {"900 K": -887}, "undoped_seebeck_coefficient_by_axis_microvolt_per_K": {"best conducting": {"900 K": -886}, "second": {"900 K": 282}, "third": {"900 K": -136}}, "undoped_conductivity_over_relaxation_time_1e18_per_ohm_m_s": {"900 K": 0.00027}, "undoped_conductivity_over_relaxation_time_by_axis_1e18_per_ohm_m_s": {"best conducting": {"900 K": 0.00065}, "second": {"900 K": 9.8e-05}, "third": {"900 K": 5.7e-05}}, "undoped_carriers_of_each_sign_per_cm3": {"900 K": 1.1e+16}, "fermi_level_below_the_valence_band_top_eV": {"300 K": [-0.14, -0.08, -0.02, 0.07], "600 K": [-0.34, -0.23, -0.1, 0.03], "900 K": [-0.57, -0.39, -0.21, -0.01]}, "conductivity_mass_in_electron_masses": {"300 K": [2.8, 2.8, 2.9, 3.5], "600 K": [4.2, 4.2, 4.3, 5.1], "900 K": [5.9, 5.9, 6.0, 6.9]}, "seebeck_mass_in_electron_masses": {"300 K": [4.0, 4.0, 4.0, 3.4], "600 K": [3.2, 3.2, 3.2, 2.8], "900 K": [2.8, 2.8, 2.8, 2.6]}, "highest_power_factor_over_relaxation_time_1e10_W_per_m_K2_s": {"300 K": 10, "600 K": 12, "900 K": 13}, "doping_at_that_power_factor_per_cm3": {"300 K": 4e+20, "600 K": 5e+20, "900 K": 8e+20}, "seebeck_coefficient_at_that_power_factor_microvolt_per_K": {"300 K": 172, "600 K": 193, "900 K": 198}, "gap_of_these_bands_eV": 1.78}, "structure": {"cell": {"a": 6.014, "b": 7.084, "c": 7.605, "alpha": 72.55, "beta": 85.53, "gamma": 76.52}, "sites": [["Ag", "2i", 0.2212, 0.2132, 0.2452], ["Ag", "2i", 0.2237, 0.835, 0.539], ["W", "2i", 0.2321, 0.2465, 0.7239], ["W", "2i", 0.2254, 0.7906, 0.046], ["O", "2i", 0.0733, 0.7865, 0.2954], ["O", "2i", 0.1075, 0.1426, 1.0018], ["O", "2i", 0.1654, 0.5052, 0.6983], ["O", "2i", 0.2771, 0.5361, 0.0686], ["O", "2i", 0.2987, 0.9016, 0.8046], ["O", "2i", 0.3424, 0.2271, 0.5051], ["O", "2i", 0.482, 0.816, 0.1536]], "relaxed_in": "r²SCAN", "starting_structure": "a measured one from the Crystallography Open Database"}, "ground_state": {"method": "r²SCAN", "program": "dft", "energy_above_hull_meV_per_atom": 0, "magnetic_order": "none"}, "notes_on_the_results": {"notes": ["The bands have a gap of 1.78 eV, against a gap of 1.81 eV without spin–orbit coupling.", "Within 0.3 eV of their top, the valence bands have maxima at the zone-boundary point k = (0.5, 0, 0) (one valley), at the zone-boundary point k = (0.5, 0, 0) (one valley, 0.20 eV lower) and at a point near k = (0.3, 0.48, 0.48) (2 valleys, 0.22 eV lower). Here k is in the reciprocal axes of the conventional cell. Valleys with a barrier of under 15 meV between them count as one.", "The undoped values hang on the gap, and the coefficient above all on the assumption that electrons and holes have the same relaxation time. At 900 K they hold only for a perfect crystal, since a real one's defects can outnumber so few carriers. At 900 K the coefficient can be tens of μV/K off, since the sums count no state over 18 kT from the Fermi level. At 300 and 600 K the gap is too wide for the sums to give them.", "The remaining notes are on the crystal's structure and ground state.", "The crystal's relaxation moved far from the starting structure."]}, "run_times": {"this_property": ["r²SCAN+SOC single point with band energies, 5 runs (22 atoms, 36 k-points): from 49 s (bands at 153 k-points) to 87 s (bands at 154 k-points) on 16 vCPUs (AMD EPYC), summing to 5.6 min.", "BoltzTraP2, band interpolation and Boltzmann transport (22 atoms, 11 bands, 607 irreducible k-points): 8 s on 4 vCPUs (AMD EPYC).", "BoltzTraP2, band interpolation and search for valleys (22 atoms, 11 bands, 607 irreducible k-points): 4 s on 4 vCPUs (AMD EPYC).", "Together these used 90 vCPU-minutes."]}}